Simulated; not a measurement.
{"formula": "LaScP", "space_group": "I4/mmm", "property": "electron–phonon coupling and superconductivity", "method": {"name": "An attempt at harmonic phonons and their coupling to the electrons by linear response in r²SCAN, without spin–orbit coupling, and then at the isotropic Eliashberg equations, with an assumed μ* of 0.13, the conventional value (arXiv:cond-mat/9604124), which we take at the phonons' root mean square energy", "program": "dft", "known_error": "In our tests on 39 superconductors it gave 0.3 to 5.5 times the measured transition temperature, and typically 1.3 times, on 20 its λ was typically 1.5 times the value inferred from experiment, and a few metals that hardly superconduct, or don't, got transitions of up to 12 K."}, "caution": "Some of these results are doubtful; see the notes after them.", "structure": {"cell": {"a": 4.212, "c": 16.071}, "sites": [["La", "4e", 0, 0, 0.1765], ["Sc", "4c", 0, 0.5, 0], ["P", "4e", 0, 0, 0.3845]], "relaxed_in": "r²SCAN", "starting_structure": "a guess, made by putting other elements into another crystal's structure, and relaxing or resizing it with learned potentials"}, "values": {"electron_phonon_coupling_lambda": null, "superconducting_temperature_K": null}, "ground_state": {"method": "r²SCAN", "program": "dft", "energy_above_hull_meV_per_atom": 39, "magnetic_order": "antiferromagnetic", "kind_of_order_is_decided_in_this_method": false}, "notes_on_the_results": {"notes": ["No value is given. The ground state has moments, which a run in PBEsol didn't keep, and this calculation is of the crystal without them.", "The run's numbers follow all the same. They may be far off.", "The DFT code relaxed the crystal again in r²SCAN, where its volume is 0.3% smaller and its cell's proportions change by 2%. Linear response gave its harmonic phonons and their coupling to the electrons, on a mesh that stands for a supercell 12 Å wide. The electrons' smearing of 0.4 eV, with which the phonons were calculated, can hide a weak charge-density wave. For the sums over the Fermi surface, the phonons and their coupling were interpolated onto a much denser mesh.", "Coupling: λ = 0.77, with 1.54 states per eV per atom at r²SCAN's Fermi level. The density of states is averaged over much less than 0.1 eV, and a mean over that range differs from it. The phonons that couple have a logarithmic mean of 14.1 meV and a root mean square of 17.6 meV, so λ⟨ω²⟩ = 238 meV². That product goes inversely as the mass of the atoms that move, so it weighs light atoms most, and compares the strength of scattering only between crystals of like masses. The highest phonon is 33.5 meV.", "Phonons under 13.6 meV give half of λ. By wavevector, the 45% of the zone that couples most strongly gives half. The three lowest of the 18 branches give 34%. By the atoms that move, La gives 0.36, Sc gives 0.26 and P gives 0.15.", "Transition: the isotropic Eliashberg equations give 5.2 K with an assumed repulsion of μ* = 0.13 at the phonons' root mean square energy, 6.7 K with 0.10 and 3.8 K with 0.16. McMillan's formula gives 5.6 K, and Allen and Dynes's 5.8 K.", "The anisotropic equations, which let the gap vary over the Fermi surface as it can in a clean crystal, and follow the density of states away from the Fermi level, give 6.6 K. At a quarter of that temperature, the middle 90% of the states at the Fermi level have gaps of 0.61 to 1.27 meV, a spread of 67% of their mean.", "The coupling makes the electrons 1 + λ = 1.77 times as heavy, and with that their heat capacity over the temperature is γ = 19.24 mJ/(mol K²) per formula unit. The bands alone give a plasma energy of E = 2.7 eV and a Fermi speed of v = 0.21 × 10⁶ m/s, in the mean over directions. Without defects, the London penetration depth is then ħc√(1 + λ)/E = 96 nm. Mitrović's fit gives a superconducting gap of Δ = 0.811 meV for the isotropic transition, and so a coherence length of ħv/(πΔ(1 + λ)) = 30.7 nm.", "With an eighth of the points on the mesh for the Fermi surface, λ comes out within 1%, and the transition within 0.1 K. The full mesh's density of states is within 3% of the converged one. The phonons' own mesh wasn't refined. The phonons were calculated directly at none of the wavevectors that would double the primitive cell, so an instability there could be missed.", "The Fermi level lies on a narrow peak, where the density of states is 34% above its mean over about 0.2 eV either way. The smeared phonons don't feel that peak, and scattering would wash it out, so λ may be too high. Spin fluctuations are left out, and if they are strong here they would lower the transition, or remove it.", "The remaining notes are on the crystal's structure and ground state.", "The magnetic order is undecided, since the lowest states are too close to rank with confidence. DFT often gives a metal weak moments that the real one lacks, so this one's may not be real.", "In its magnetic order, a distortion strains the crystal by up to 0.4% and shifts atoms by up to 0.02 Å, which is averaged out in the structure that is given."]}, "run_times": {"this_property": ["r²SCAN single point, 2 runs (6 atoms): 6 s (64 k-points) and 18 s (800 k-points) on 4 vCPUs (Intel Xeon).", "r²SCAN relaxation (6 atoms, 243 k-points, 5 steps): 12 s on 4 vCPUs (Intel Xeon).", "r²SCAN DFPT electron–phonon coupling with its ground state, Boltzmann resistivity and Eliashberg equations (6 atoms, 243 k-points, 9-point q-mesh, 4,608-point fine k- and q-mesh): 29 min on 16 vCPUs (Intel Xeon).", "Together these used 7.7 vCPU-hours."]}}